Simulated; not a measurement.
{"fragment": "CH3F", "formula": "CH3F", "face": "MnP-type RhSi(011)", "about": "Part of a network of reactions for the thermal atomic layer deposition of RhSi on itself. The slab was cut from the crystal at rev-vdW-DF2's lattice (a = 5.570, b = 3.107, c = 6.393 Å), and is 7.0 Å thick, with its lowest 50% of atoms held and Si outermost. In rev-vdW-DF2 it had the lowest surface energy of 38 endings of 9 low-index faces that aren't polar, each in its smallest cell, at chemical potentials midway between those of the film's equilibria with its two neighbouring solids. In rev-vdW-DF2's tests of this slab with Cl, CO and an adatom, a finer k-mesh than the energies' moved an energy of adsorption by up to 0.02 eV (1.2%), and more held layers by 0.05 eV (3.8%), where the percentages are of those energies' mean size. The film is taken to be this form of the crystal, though it may grow in another, or be amorphous.", "method": "Plane-wave PAW DFT. rev-vdW-DF2 made the structures and vibrations, from starts that learned potentials proposed, and r²SCAN+rVV10, optB88-vdW and RPBE are single points on those structures. optB88-vdW is close kin to rev-vdW-DF2, so their agreement shows little, and RPBE has no dispersion, so it binds large fragments too weakly. A star marks what is adsorbed. Each fragment is alone in its cell on a clean face, where a film that grows is crowded and rough. Energies are electronic, with no zero-point energy unless they say so. The slab is Rh48Si48, with its lowest 48 atoms held, in a cell of 1.58 nm² by 25 Å, with a dipole correction. Its k-mesh is 2×2 shifted for structures and 2×2 shifted for energies, which are extrapolated from a Gaussian smearing of 0.2 eV. Each energy had a search for lower electronic states. rev-vdW-DF2's also tested for a magnet, and the other methods have spin only where it found one. Free molecules and solids were relaxed in rev-vdW-DF2 too, in cells and meshes of their own, and each method has one cutoff for them and the slab. Atoms count as bonded within 1.22 times the sum of their covalent radii plus 0.1 Å, and hollows of different stacking aren't told apart. Wavenumbers are with the slab held still, so by the reduced mass the stretch of a bond to one of its atoms is too low, by up to about half where that atom is much the lighter.", "search": "The learned potential PET-MAD relaxed 40 starts, which were made by docking it at random sites. It then tried 16 changes to the lowest. Another learned potential relaxed 96 more starts. DFT relaxed 5 of the proposed structures.", "known_errors": ["Against 9 binding energies of H, O and small molecules on Ru, Rh and Ir, derived from measurements, the mean absolute error was 0.33 eV (29% of the mean size) in rev-vdW-DF2, 0.49 (43%) in r²SCAN+rVV10, 0.33 (29%) in optB88-vdW and 0.29 (25%) in RPBE. In rev-vdW-DF2, all of them were too strong. RPBE's error is mostly that of NH₃ and two alkanes, which it binds too weakly or not at all. In rev-vdW-DF2, 7 differences between them of over 0.2 eV (0.61 on average) were 25% off, and 100% had the right sign. So rev-vdW-DF2 missed our pass mark (0.2 eV and 25%, with differences under 50% off and 85% right in sign). Trends between faces are barely tested. No measured case had a halogen, a precursor or a large ligand, or was on Mo or a compound.", "A random 75 early fragments were searched again, about three times as hard and from another seed. In rev-vdW-DF2 that found a state over 0.1 eV lower (3% of a mean formation energy) in 6 of them, by at most 0.8 eV. The larger ones among them had had about 50 to 65 starts on PET-MAD, where later ones have 112."], "adsorption_energy_eV": {"reaction": "CH3F(g) → CH3F*", "rev-vdW-DF2": -0.3, "r²SCAN+rVV10": -0.36, "optB88-vdW": -0.34, "RPBE": 0.09, "range": "0.45 eV, 165% of their mean size (0.06 eV without RPBE)", "signs": "differ, but only by RPBE's"}, "formation_energy_eV": {"reaction": "CH4(g) + HF(g) → CH3F* + H2(g)", "rev-vdW-DF2": 0.81, "r²SCAN+rVV10": 0.84, "optB88-vdW": 0.73, "RPBE": 1.3, "range": "0.57 eV, 62% of their mean size (0.11 eV without RPBE)", "signs": "agree"}, "desorption": {"about": "Whole, by detailed balance with an ideal gas, assuming that every collision sticks with no barrier, on 15 sites a nm². It may react sooner. The adsorbate's atoms vibrate harmonically on a rigid slab, with imaginary modes and those under 50 cm⁻¹ raised to that, which understates the entropy of what is loosely bound.", "°C": [200, 300, 400], "rev-vdW-DF2_zero_point_change_on_adsorbing_eV": 0.02, "free_energy_of_adsorption_at_10_Pa_eV": {"rev-vdW-DF2": [0.72, 0.92, 1.11], "r²SCAN+rVV10": [0.66, 0.85, 1.05], "optB88-vdW": [0.68, 0.87, 1.07]}, "log10_rate_constant_per_s": {"rev-vdW-DF2": [11.8, 12.1, 12.4], "r²SCAN+rVV10": [11.1, 11.6, 11.9], "optB88-vdW": [11.3, 11.8, 12.1], "range": [0.7, 0.5, 0.5]}, "unbound_at_this_structure_or_too_weakly_bound_for_a_rate_in": ["RPBE"]}, "in_rev-vdW-DF2": {"bonded": "no bond to the slab", "bonds_to_the_slab_Å": "none, and the nearest contact is 2.35 Å", "own_bonds_Å": {"C1–H2": 1.1, "C1–H3": 1.1, "C1–H4": 1.09, "C1–F5": 1.43}, "bader_charge_e": -0.03, "bader_charges_e": {"C1": 0.47, "H2": 0.05, "H3": 0.05, "H4": 0.05, "F5": -0.66}, "work_function_eV": {"clean": 4.84, "with_it": 4.49}, "largest_move_of_a_slab_atom_Å": 0.02, "wavenumbers_cm-1": "39 52 69 79 102 158 904 1141 1143 1412 1422 1431 2950 3046 3072", "poses_and_their_eV_above_it_on_the_structures_mesh": [["no bond to the slab", 0.0], ["no bond to the slab", 0.04]], "structure_Å": "C1 0.00 0.00 2.71; H2 0.03 -1.03 2.34; H3 0.79 0.61 2.25; H4 0.03 0.05 3.80; F5 -1.26 0.56 2.32"}, "run_times": ["a search for a fragment's poses with the learned potential PET-MAD (101 atoms): 279 s on 16 vCPUs (AMD EPYC).", "relaxations with a learned potential, and not DFT (101 atoms): 13 s on one shared H100.", "rev-vdW-DF2 relaxation of a slab, 6 runs (96 to 101 atoms): 34 to 454 s each on 16 vCPUs (AMD EPYC).", "rev-vdW-DF2 single point on a slab, with a search for lower electronic states, 3 runs (96 to 101 atoms): 30 to 354 s each on 16 vCPUs (AMD EPYC).", "r²SCAN+rVV10 single point on a slab, with a search for lower electronic states, 2 runs (96 to 101 atoms): 138 to 163 s each on 16 vCPUs (AMD EPYC).", "optB88-vdW single point on a slab, with a search for lower electronic states, 2 runs (96 to 101 atoms): 26 to 41 s each on 16 vCPUs (AMD EPYC).", "RPBE single point on a slab, with a search for lower electronic states, 2 runs (96 to 101 atoms): 19 to 29 s each on 16 vCPUs (AMD EPYC).", "rev-vdW-DF2 force constants of an adsorbate by finite differences in the DFT code (101 atoms): 469 s on 16 vCPUs (AMD EPYC)."]}